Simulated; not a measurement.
{"formula": "CsZn2(BO3)F2", "space_group": "R32", "property": "spin–orbit splittings at the band edges", "method": {"name": "r²SCAN with spin–orbit coupling", "program": "dft", "known_error": "In our tests on 11 semiconductors with no atom heavier than tellurium, r²SCAN's split-off energies were typically 5% under the measured ones (in Carrier and Wei, arXiv:cond-mat/0403409), while its gaps are usually too narrow, and its spin splittings have had only one test against measurement (Sakano et al., arXiv:1205.3005)."}, "notes": ["The bands, and so the gap, were made self-consistent with spin–orbit coupling, with no atom moved.", "Coordinates of k are in the reciprocal axes of the conventional cell.", "The remaining notes are on the crystal's structure and ground state.", "The gap in r²SCAN is typically 20 to 30% too narrow, by our tests."], "structure": {"cell": {"a": 4.964, "c": 22.202}, "sites": [["Cs", "3a", 0, 0, 0], ["Zn", "6c", 0, 0, 0.199], ["B", "3b", 0, 0, 0.5], ["O", "9e", 0.2765, 0, 0.5], ["F", "6c", 0, 0, 0.2834]], "relaxed_in": "r²SCAN", "starting_structure": "a calculated one from the Open Quantum Materials Database"}, "values": {"r²SCAN_gap_without_the_coupling_eV": 4.1, "r²SCAN_gap_with_the_coupling_eV": 4.1, "valence_top_at": "near k = (0.33, 0.33, 0)", "conduction_bottom_at": "Γ", "valence_spin_splitting_meV": 0, "conduction_spin_splitting_meV": 0, "conduction_spin_splitting_coefficient_α_eV_Å": "under 0.05"}, "ground_state": {"method": "r²SCAN", "program": "dft", "energy_above_hull_meV_per_atom": 14, "magnetic_order": "none"}, "notes_on_the_results": {"notes": ["Without the coupling, neither edge is a threefold level that lies clear of the other bands, so no split-off energy is given.", "Spins at the valence edge: the band's two branches lie within 1 meV of each other. The edge is a valley away from the k-points at which time reversal makes them meet, so it has no linear coefficient.", "Spins at the conduction edge: the band's two branches lie within 1 meV of each other. Near Γ they have no splitting that is linear in k, or one with a coefficient under 0.05 eV Å."]}, "run_times": {"this_property": ["r²SCAN+SOC single point with band energies (9 atoms, 64 k-points, with a search for the band edges over many further k-points): 15 s on 16 vCPUs (Intel Xeon)."]}}